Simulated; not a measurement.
{"material": "amorphous As₃₈Sb₉Se₄₅.₆S₇.₄", "family": "chalcogenide glasses", "design": {"Ge": 0, "As": 38, "Sb": 9, "Si": 0, "Ga": 0, "chalcogens": {"Se": 86, "S": 14}}, "nominal_atomic_percent": {"As": 38, "Sb": 9, "Se": 45.58, "S": 7.42}, "method": "One small cell of this glass, which a learned potential quenched from the melt. r²SCAN-D3 in the DFT code relaxed the atoms without spin, in a cell whose volume the potential had set, and HSE06 was run on the result. A gap lies between a cell's highest filled and lowest empty levels at Γ. The gap without tail states leaves about four orbitals per hundred atoms out of each band. The formation energy is from the elements' crystals, with no correction. The quench is many orders of magnitude faster than any real melt's, and the glass has no hydrogen or pores, so a deposited film may be denser or lighter. This composition may crystallise or unmix when it is really melted. In tests r²SCAN-D3 lowered the potential's resting cells by 20 to 75 meV/atom, so the potential's structures are approximate. No glass with Sb and without Ge was compared with measurements. In such selenides this potential has given Sb four Se at 2.72 Å, where measured Ge–Ga–Sb–Se glasses have three at 2.58 Å, so this network may be its artefact.", "check_against_measurements": "None of these values has been checked against measurements.", "atoms_in_the_cell": {"As": 31, "S": 6, "Sb": 7, "Se": 37}, "shows_crystalline_order": false, "formation_energy_ev_per_atom": -0.064, "r2scan_gap_ev": 1.072, "r2scan_gap_without_tail_states_ev": 1.652, "hse06_gap_ev": 1.464, "hse06_gap_without_tail_states_ev": 2.117, "relaxation": {"converged": true, "steps": 20, "energy_change_ev": -1.793, "largest_force_left_ev_per_angstrom": 0.057}, "structure_from_the_learned_potential": {"cubic_cell_side_angstrom": 13.441, "positions_angstrom": {"As": [[3.926, 11.867, 7.929], [11.393, 1.5, 7.297], [10.283, 8.012, 9.171], [5.987, 12.508, 9.259], [12.397, 2.099, 11.07], [8.321, 0.735, 6.094], [3.282, 5.241, 4.413], [2.387, 1.15, 2.916], [11.391, 8.895, 13.286], [12.751, 2.951, 8.772], [3.597, 0.766, 0.745], [11.679, 12.748, 8.432], [5.761, 4.021, 3.81], [10.05, 4.838, 2.742], [9.087, 11.174, 1.793], [1.825, 11.237, 4.711], [7.193, 5.066, 13.057], [10.056, 0.771, 2.195], [8.86, 1.924, 12.151], [12.752, 9.196, 3.913], [0.22, 9.06, 8.292], [1.511, 11.518, 10.654], [11.594, 4.222, 5.493], [13.355, 12.882, 4.541], [1.402, 1.584, 8.673], [6.459, 11.177, 5.223], [13.336, 3.781, 3.664], [0.043, 6.684, 9.131], [5.849, 1.222, 6.325], [8.858, 8.55, 13.366], [7.505, 11.843, 13.439]], "S": [[12.044, 4.155, 1.864], [8.239, 10.229, 11.956], [3.031, 10.339, 9.385], [7.129, 5.765, 3.545], [8.434, 12.904, 3.133], [1.258, 4.626, 13.373]], "Sb": [[7.759, 6.691, 7.145], [6.34, 7.59, 10.615], [4.584, 10.414, 12.127], [2.859, 4.665, 7.083], [5.752, 7.814, 3.153], [3.0, 3.519, 12.096], [1.201, 6.975, 12.703]], "Se": [[8.164, 8.949, 8.423], [2.151, 6.617, 10.25], [11.486, 8.998, 7.292], [11.578, 11.302, 4.266], [5.165, 6.264, 12.603], [11.437, 13.358, 10.75], [8.181, 11.888, 6.821], [9.158, 1.898, 8.061], [3.549, 12.703, 3.894], [11.284, 8.25, 2.174], [5.647, 10.78, 1.069], [12.049, 6.803, 12.302], [8.491, 2.252, 1.071], [10.809, 6.273, 4.553], [0.59, 12.879, 7.884], [6.143, 3.618, 6.149], [9.879, 5.78, 8.329], [2.081, 2.254, 6.486], [13.111, 9.959, 10.455], [8.667, 6.667, 11.693], [10.682, 12.505, 0.566], [0.528, 5.878, 6.917], [6.008, 5.766, 8.826], [4.067, 7.374, 5.101], [4.967, 10.05, 6.767], [1.039, 5.905, 3.532], [1.288, 9.936, 2.752], [5.719, 1.4, 8.707], [2.145, 10.741, 12.875], [1.842, 1.247, 12.632], [9.775, 3.067, 4.358], [0.296, 0.153, 2.272], [4.986, 12.891, 11.408], [4.531, 2.974, 0.718], [7.06, 3.345, 11.358], [10.565, 3.569, 11.64], [7.59, 9.18, 4.434]]}}, "structure_relaxed_by_dft": {"cubic_cell_side_angstrom": 13.441, "positions_angstrom": {"As": [[4.214, 11.676, 8.095], [11.606, 1.584, 7.347], [10.207, 7.873, 9.241], [6.282, 12.36, 9.371], [12.223, 1.751, 11.207], [8.679, 0.774, 6.061], [3.252, 5.208, 4.24], [2.549, 1.053, 3.028], [11.413, 8.885, 13.235], [12.896, 2.778, 9.065], [3.862, 0.944, 0.86], [11.908, 12.754, 8.201], [5.41, 3.856, 4.152], [9.886, 5.272, 2.737], [9.472, 11.565, 1.851], [1.71, 11.161, 4.691], [6.312, 4.589, 13.398], [10.165, 1.303, 2.216], [8.638, 1.907, 12.246], [12.795, 8.905, 3.763], [0.145, 8.961, 8.272], [1.862, 11.3, 10.659], [11.634, 4.36, 5.381], [13.372, 12.935, 4.498], [1.563, 1.578, 8.642], [6.645, 11.095, 5.211], [13.261, 4.283, 3.386], [13.357, 6.549, 8.872], [6.24, 1.231, 6.338], [8.888, 8.606, 13.364], [7.788, 11.972, 0.059]], "S": [[11.737, 4.409, 1.761], [8.372, 10.355, 11.987], [3.373, 10.042, 9.44], [6.708, 5.426, 3.242], [8.543, 13.326, 2.991], [0.831, 4.346, 12.932]], "Sb": [[7.561, 6.519, 7.251], [6.361, 7.599, 10.769], [4.886, 10.513, 12.322], [2.698, 4.677, 6.823], [5.735, 7.754, 3.218], [2.88, 3.497, 12.011], [1.05, 6.78, 12.544]], "Se": [[8.039, 8.782, 8.558], [1.986, 6.423, 10.046], [11.332, 9.085, 7.464], [11.652, 11.379, 4.333], [4.738, 6.223, 12.594], [11.446, 13.031, 10.532], [8.289, 11.898, 6.796], [9.335, 1.692, 8.178], [3.55, 12.44, 3.99], [11.059, 8.398, 2.128], [5.864, 11.067, 1.225], [11.913, 6.738, 12.251], [8.557, 2.765, 1.053], [10.67, 6.45, 4.713], [0.844, 12.769, 7.99], [6.19, 3.632, 6.44], [9.77, 5.67, 8.364], [1.806, 2.287, 6.336], [13.4, 9.782, 10.527], [8.551, 6.662, 11.937], [10.938, 12.969, 0.562], [0.554, 6.173, 6.523], [5.814, 5.79, 9.057], [4.095, 7.274, 5.138], [5.195, 9.922, 6.749], [0.713, 6.498, 3.274], [1.201, 9.924, 2.661], [6.017, 1.239, 8.742], [2.391, 10.577, 12.948], [2.049, 1.089, 12.735], [9.61, 3.367, 4.268], [0.494, 0.216, 2.215], [4.93, 12.918, 11.3], [4.178, 3.43, 0.909], [6.773, 3.274, 11.441], [10.309, 3.263, 11.158], [7.668, 8.968, 4.571]]}}, "run_times": ["a learned potential's quench at 0.5 K/ps in LAMMPS, 4 melts to a run, 4 runs (399 to 401 atoms): 4,556 to 6,915 s each on 4 vCPUs (AMD EPYC, Intel Xeon).", "a learned potential's quench of 6 small cells in LAMMPS (81 atoms): 207 s on 4 vCPUs (AMD EPYC).", "r²SCAN-D3 relaxation, 6 runs (80 to 81 atoms): 116 to 1,014 s each on 16 vCPUs (AMD EPYC, Intel Xeon).", "r²SCAN-D3 single point, 6 runs (80 to 81 atoms): 10 to 24 s each on 16 vCPUs (AMD EPYC, Intel Xeon).", "HSE06 single point, 6 runs (80 to 81 atoms): 29 to 90 s each on 16 vCPUs (AMD EPYC, Intel Xeon)."]}